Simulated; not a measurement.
{"material": "amorphous In₇₃Zn₂₇ oxide", "family": "amorphous oxide semiconductors", "design": {"base": "In", "second": "Zn", "second_percent": 27, "third": null, "third_percent": 0, "fourth": null, "fourth_percent": 0}, "nominal_atomic_percent": {"In": 30.87, "O": 57.72, "Zn": 11.42}, "method": "One cell of this glass, which learned potentials quenched from the melt and DFT then relaxed. One cell's values scatter about the glass's. Springs kept the hot anions from pairing. So fast a quench leaves more disorder than a real glass has, and the composition may really crystallise or unmix. VASP then calculated the cells in r²SCAN+rVV10 at one k-point, without spin. A cell counts as relaxed if no force is over 0.15 eV/Å. A learned potential proposes how the ions follow a strain or a field, and directions in which it slides are pinned. That can leave one cell's modulus a fifth too high. The moduli are Voigt's averages, an upper bound. Neighbours are counted within 1.32 times the cation's usual distance to its three nearest anions, and their means are over the cations. The mean bond length averages each kind of bond's median. The formation energy is from the elements' crystals and molecules, whose runs had their own cutoff and k-meshes, with no correction. The electrons' responses are plain r²SCAN's. ε∞ is from our DFT code, by perturbation theory on a 3×3×3 mesh, with the cells as VASP had relaxed them. The ions' part of κ is VASP's, with Born charges from a finite field at one k-point. The spectrum is VASP's, of independent electrons on a 3×3×3 mesh, with the empty bands raised by HSE06's shift. Tauc's line is fitted where α is 30,000 to 200,000 per cm, and no gap is given where it ends well below the cells' lowest transitions. The index is at 633 nm, from our DFT code's ε∞, with that spectrum's dispersion.", "check_against_measurements": {"summary": "Against measurements on dense films and bulk glasses of oxides and oxynitrides, this method's mean error, and its root-mean-square error in a change, were: density 1% low and 5% (45 cases); Young's modulus 18% low and 21% (29 cases); index 1% high and 3% (34 cases); dielectric constant κ 3% low and 37% (76 cases); Tauc gap 13% low and 23% (31 cases, and 1 with no value). Over amorphous materials of all sorts, they were 1% high and 2% for 50 bond lengths, and 1% high and 13% for 53 coordination numbers. No formation energy or thermal conductivity was compared. Those cases had ε∞ from VASP's finite field at one k-point, so the index and κ with our DFT code's ε∞ haven't been compared with measurements.", "properties": {"density": {"bar": "met", "least_change_taken_as_resolved": "12%"}, "Young's modulus": {"bar": "missed, with an error in a change of 21% (23% among films), against a bar of 11% and 64% for predicting no change", "least_change_taken_as_resolved": "26%"}, "refractive index": {"bar": "missed, with an error in a change of 4.1% among films, against a bar of 3.5% and 19% for predicting no change", "least_change_taken_as_resolved": "7%"}, "dielectric constant κ": {"bar": "missed, with an error in a change of 37% (45% among films), against a bar of 15% and 90% for predicting no change", "least_change_taken_as_resolved": "57%"}, "mean bond length": {"bar": "missed, with an error in a change of 2.7% among films, against a bar of 2% and 22% for predicting no change", "least_change_taken_as_resolved": "4%"}, "mean coordination number": {"bar": "missed, with an error in a change of 13% (15% among films), against a bar of 10% and 69% for predicting no change", "least_change_taken_as_resolved": "17%"}}}, "atoms_in_the_cell": {"In": 30, "O": 56, "Zn": 11}, "density_g_per_cm3": 6.471, "youngs_modulus_gpa": 87.644, "mean_coordination": 5.098, "mean_bond_length_angstrom": 2.11, "formation_energy_ev_per_atom": -1.683, "static_dielectric_constant": 15.407, "refractive_index": 2.233, "bulk_modulus_gpa": 96.083, "shear_modulus_gpa": 32.51, "electronic_dielectric_constant": 4.54, "hse06_gap_between_levels_at_gamma_ev": 1.998, "failures": [], "structure_from_the_learned_potential": {"cubic_cell_side_angstrom": 10.928, "positions_angstrom": {"In": [[1.65, 9.579, 0.052], [1.236, 8.838, 6.749], [6.181, 3.611, 5.267], [5.377, 5.965, 10.467], [10.091, 6.983, 0.887], [4.187, 8.529, 5.174], [9.676, 7.345, 6.152], [2.741, 3.407, 3.344], [3.143, 3.529, 10.775], [9.765, 9.742, 9.216], [0.603, 0.781, 2.687], [0.133, 4.24, 8.784], [7.297, 8.493, 0.675], [5.908, 6.354, 7.012], [8.365, 5.714, 3.306], [7.027, 0.474, 10.287], [8.981, 6.583, 8.925], [9.364, 9.671, 3.788], [6.22, 0.659, 5.225], [10.57, 4.08, 5.679], [4.632, 9.138, 8.678], [5.225, 2.284, 7.884], [10.491, 0.58, 6.246], [5.719, 2.854, 1.924], [7.246, 9.605, 7.278], [10.695, 1.514, 10.626], [8.722, 2.362, 3.057], [3.827, 0.412, 0.921], [7.755, 3.81, 10.454], [3.066, 0.569, 5.364]], "O": [[7.562, 9.958, 5.18], [5.847, 0.861, 0.978], [8.89, 0.035, 7.72], [6.722, 2.103, 3.695], [0.761, 6.97, 5.52], [6.748, 5.588, 4.793], [9.046, 0.178, 10.714], [9.848, 0.876, 4.123], [1.056, 7.667, 0.348], [5.581, 4.316, 7.161], [5.364, 7.745, 0.583], [1.486, 4.471, 4.746], [6.693, 9.456, 9.611], [10.129, 5.416, 10.359], [2.58, 7.08, 2.885], [3.213, 5.659, 10.495], [7.268, 5.584, 9.559], [7.759, 9.556, 2.386], [4.828, 6.959, 8.74], [7.744, 3.568, 1.6], [4.517, 2.046, 5.829], [1.054, 3.207, 10.376], [5.538, 0.047, 7.642], [0.139, 9.642, 2.559], [2.317, 9.381, 4.982], [1.885, 1.633, 4.036], [1.514, 0.646, 0.826], [2.011, 4.466, 1.71], [10.453, 2.501, 6.973], [3.644, 2.34, 1.643], [8.798, 7.576, 4.271], [10.419, 9.511, 5.674], [5.375, 3.984, 0.144], [3.547, 2.154, 9.177], [4.713, 4.085, 3.531], [7.869, 7.484, 7.33], [2.663, 8.374, 8.124], [9.044, 8.177, 10.411], [6.885, 2.242, 9.25], [0.639, 10.769, 9.449], [4.665, 10.487, 4.452], [5.523, 8.476, 6.728], [1.668, 0.234, 6.928], [10.389, 2.348, 1.727], [8.064, 6.671, 1.514], [9.077, 4.006, 4.296], [10.525, 5.672, 2.465], [7.229, 2.124, 6.409], [3.428, 10.323, 9.997], [1.841, 5.085, 7.927], [3.968, 6.44, 5.68], [9.827, 5.338, 7.235], [10.486, 8.112, 8.046], [3.053, 9.611, 1.805], [9.44, 2.894, 9.454], [5.312, 7.746, 3.553]], "Zn": [[0.169, 4.14, 1.176], [4.232, 8.142, 2.021], [2.28, 6.321, 1.102], [6.967, 8.558, 3.888], [1.751, 8.842, 3.199], [4.902, 5.912, 4.008], [2.368, 0.687, 8.729], [2.811, 6.535, 8.768], [2.277, 5.678, 6.176], [1.018, 6.157, 3.711], [8.486, 2.103, 7.878]]}}, "structure_relaxed_by_dft": {"cubic_cell_side_angstrom": 10.91, "positions_angstrom": {"In": [[1.662, 9.552, 0.026], [1.227, 8.822, 6.745], [6.169, 3.608, 5.264], [5.37, 5.955, 10.432], [10.072, 6.988, 0.9], [4.171, 8.505, 5.159], [9.652, 7.335, 6.137], [2.733, 3.387, 3.341], [3.137, 3.522, 10.767], [9.747, 9.731, 9.203], [0.598, 0.772, 2.672], [0.127, 4.216, 8.77], [7.282, 8.484, 0.673], [5.909, 6.343, 6.986], [8.335, 5.695, 3.288], [7.021, 0.48, 10.257], [8.977, 6.573, 8.918], [9.344, 9.652, 3.782], [6.204, 0.655, 5.22], [10.551, 4.095, 5.678], [4.628, 9.116, 8.66], [5.212, 2.278, 7.87], [10.47, 0.586, 6.238], [5.714, 2.849, 1.928], [7.237, 9.589, 7.265], [10.682, 1.511, 10.612], [8.713, 2.36, 3.064], [3.83, 0.411, 0.918], [7.742, 3.807, 10.45], [3.057, 0.56, 5.362]], "O": [[7.557, 9.946, 5.171], [5.852, 0.864, 0.976], [8.873, 0.043, 7.707], [6.712, 2.092, 3.689], [0.75, 6.935, 5.517], [6.737, 5.585, 4.797], [9.034, 0.18, 10.705], [9.841, 0.872, 4.119], [1.057, 7.651, 0.341], [5.568, 4.307, 7.166], [5.351, 7.743, 0.554], [1.491, 4.445, 4.74], [6.696, 9.443, 9.577], [10.127, 5.395, 10.37], [2.589, 7.068, 2.891], [3.211, 5.647, 10.471], [7.265, 5.576, 9.54], [7.743, 9.547, 2.383], [4.823, 6.944, 8.707], [7.736, 3.599, 1.625], [4.494, 2.05, 5.81], [1.067, 3.181, 10.339], [5.515, 0.055, 7.617], [0.124, 9.605, 2.537], [2.301, 9.358, 4.978], [1.88, 1.612, 4.028], [1.513, 0.636, 0.821], [2.003, 4.452, 1.704], [10.445, 2.509, 6.969], [3.64, 2.327, 1.651], [8.776, 7.558, 4.256], [10.396, 9.494, 5.666], [5.368, 3.981, 0.155], [3.552, 2.151, 9.176], [4.707, 4.069, 3.527], [7.857, 7.474, 7.32], [2.65, 8.367, 8.125], [9.032, 8.166, 10.396], [6.864, 2.251, 9.24], [0.639, 10.751, 9.424], [4.654, 10.463, 4.438], [5.514, 8.466, 6.704], [1.658, 0.232, 6.918], [10.366, 2.349, 1.724], [8.033, 6.658, 1.499], [9.055, 4.002, 4.303], [10.493, 5.677, 2.473], [7.221, 2.123, 6.394], [3.442, 10.303, 9.979], [1.814, 5.078, 7.907], [3.969, 6.422, 5.668], [9.791, 5.325, 7.241], [10.469, 8.099, 8.038], [3.046, 9.595, 1.797], [9.42, 2.89, 9.451], [5.3, 7.729, 3.538]], "Zn": [[0.151, 4.15, 1.155], [4.226, 8.128, 2.002], [2.281, 6.309, 1.102], [6.947, 8.543, 3.893], [1.751, 8.837, 3.183], [4.889, 5.899, 3.98], [2.368, 0.696, 8.711], [2.804, 6.518, 8.75], [2.29, 5.653, 6.159], [1.024, 6.139, 3.703], [8.47, 2.12, 7.865]]}}, "run_times": ["melt and quench on the learned potential PET-MAD-S 1.6, 6 runs (97 to 99 atoms): 2,099 to 8,971 s each on 16 vCPUs (AMD EPYC, Intel Xeon).", "r²SCAN response to a field in our DFT code, 4 runs (97 atoms): 26 to 34 s each on one H100."]}